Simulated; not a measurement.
{"formula": "YCu3Pd4O12", "space_group": "Im-3", "property": "magnetic ground state among collinear orders", "method": {"name": "r²SCAN", "program": "dft", "known_error": "On oxides and halides that come out as metals without a U in our tests, it told rightly whether a magnet has a net moment or is an antiferromagnet in 25 of 44, and gave moments to 32 of 38 that have no magnetic order. Its competing phases and elements may have used any of our builds. Put on one zero, their energies agreed within 0.13 meV per atom in nine of ten, but about one magnetic run in fifty ended in another state."}, "notes": ["The moments are spins alone, and a site's is that within a sphere whose radius is about 0.4 of its atom's shortest bond.", "r²SCAN binds monovalent Cu in oxides too weakly against divalent Cu and the metal, by about 0.1 eV for each Cu atom in our test against measurement. So it makes Cu₂O unstable against CuO and Cu, though the real one is stable.", "Without a U, r²SCAN can turn an insulating oxide or halide with moments into a metal.", "r²SCAN can give a metal moments that are too large, or that the real one lacks, and can choose the wrong order."], "caution": "Some of these results are doubtful; see the notes after them.", "structure": {"cell": {"a": 7.488}, "sites": [["Y", "2a", 0, 0, 0], ["Cu", "6b", 0, 0.5, 0.5], ["Pd", "8c", 0.25, 0.25, 0.25], ["O", "24g", 0, 0.1643, 0.3013]], "relaxed_in": "r²SCAN", "starting_structure": "a calculated one from the Alexandria database"}, "values": {"magnetic_order": "ferromagnetic", "kind_of_order_is_decided_in_this_method": false, "net_moment_μB_per_formula_unit": 3.3, "magnetisation_T": 0.18, "site_moments_μB": {"Cu": 0.57, "Pd": 0.13, "O": 0.08}, "spin_polarisation_at_fermi_level_percent": -14, "list_of_orders": [{"order": "parallel spins", "energy_meV_per_magnetic_atom": 0}, {"order": "spins opposed in 2/3 of the Cu–Cu pairs at 3.74 Å", "energy_meV_per_magnetic_atom": 4.3}, {"order": "spins opposed in all of the Cu–Cu pairs at 3.74 Å", "energy_meV_per_magnetic_atom": 6.1}, {"order": "spins opposed in 1/3 of the Cu–Cu pairs at 3.74 Å", "energy_meV_per_magnetic_atom": 8.1}]}, "ground_state": {"method": "r²SCAN", "program": "dft", "energy_above_hull_meV_per_atom": 51}, "notes_on_the_results": {"notes": ["By their coarse meshes of k-points, the list's energies can be several meV off.", "The polarisation is averaged over about 0.1 eV, and is negative since it favours the minority spin.", "The magnetic order is undecided, since the lowest states are too close to rank with confidence. One of them has opposed spins and no net moment, and the values are for another.", "This is the lowest state found from seven collinear starts. The list's distances and energies, per Cu, are from rougher runs with fewer k-points, on the structure relaxed from parallel spins. With the full k-points, and relaxed only where that promised a gain, the best other state (spins opposed in all of the pairs at 3.74 Å) lies 2.9 meV per Cu higher. The list leaves out the state without moments, which lies at +118.", "It isn't a half-metal: the minority spin has a gap of 0.69 eV, but the Fermi level lies 0.27 eV above it."]}}